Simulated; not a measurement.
{"formula": "Ca2FePtO6", "space_group": "P2_1/c", "property": "electric field gradients and quadrupole couplings", "method": {"name": "r²SCAN+U (U = 2.5 eV on Fe)", "program": "dft", "known_error": "In our tests on 74 crystals, none a known magnet or with a U, 83 quadrupole couplings lay typically 10% from the measured ones, but small ones can be far off, and in four salts with nearly degenerate d orbitals Fe's Mössbauer splittings were mostly 1.6 to 3 times too large."}, "notes": ["The gradients are for atoms at rest. Vzz is the tensor's principal value of largest size. A coupling is the size of eQVzz/h, for the isotope's tabulated quadrupole moment Q (Stone, IAEA, INDC(NDS)-0833, 2021). A site's number counts its element's sites in the structure's order.", "Spin–orbit coupling is left out, which can move the gradients at and beside Pt. In our tests it moved some heavy elements' by next to nothing, and Bi's in Bi₂Se₃ by over half.", "The remaining notes are on the crystal's structure and ground state.", "r²SCAN+U can choose the wrong magnetic order, or give one to a crystal that really has none."], "caution": "Some of these results are doubtful; see the notes after them.", "values": {"sites": {"Ca": {"Vzz_1e21_V_per_m2": -2.28, "asymmetry": 0.21, "isotope": "43Ca", "quadrupole_coupling_size_MHz": 2.25, "highest_NQR_line_MHz": 0.479}, "Fe": {"Vzz_1e21_V_per_m2": -1.11, "asymmetry": 0.75}, "Pt": {"Vzz_1e21_V_per_m2": null}, "O1": {"Vzz_1e21_V_per_m2": 12.0, "asymmetry": 0.13, "Vzz_axis": "towards a neighbouring Pt", "isotope": "17O", "quadrupole_coupling_size_MHz": 7.43, "highest_NQR_line_MHz": 2.22}, "O2": {"Vzz_1e21_V_per_m2": 12.4, "asymmetry": 0.11, "Vzz_axis": "towards a neighbouring Pt", "isotope": "17O", "quadrupole_coupling_size_MHz": 7.7, "highest_NQR_line_MHz": 2.3}, "O3": {"Vzz_1e21_V_per_m2": 12.2, "asymmetry": 0.15, "Vzz_axis": "towards a neighbouring Pt", "isotope": "17O", "quadrupole_coupling_size_MHz": 7.55, "highest_NQR_line_MHz": 2.25}}}, "structure": {"cell": {"a": 5.378, "b": 5.535, "c": 9.346, "beta": 125.05}, "sites": [["Ca", "4e", 0.2639, 0.0564, 0.75], ["Fe", "2a", 0, 0, 0], ["Pt", "2d", 0.5, 0, 0.5], ["O", "4e", 0.1577, 0.0266, 0.2503], ["O", "4e", 0.2487, 0.703, 0.0483], ["O", "4e", 0.3499, 0.2038, 0.0476]], "relaxed_in": "r²SCAN+U (U = 2.5 eV on Fe)", "starting_structure": "a calculated one from the Alexandria database"}, "ground_state": {"method": "r²SCAN+U", "program": "dft", "energy_above_hull_meV_per_atom": 21, "magnetic_order": "antiferromagnetic"}, "notes_on_the_results": {"notes": ["In 10²¹ V/m², Vzz comes out as +8.09 (asymmetry 0.62) at Pt. That isn't given as a value, since it's what is left of large parts that cancel, on which our codes have disagreed.", "By Löwdin's projections, O1's p orbital along the axis of Vzz holds 1.50 electrons, and the two across it 1.76 each on average; O2's p orbital along the axis of Vzz holds 1.49 electrons, and the two across it 1.76 each on average; O3's p orbital along the axis of Vzz holds 1.49 electrons, and the two across it 1.76 each on average. These counts move charge from anions to cations, so they compare only between sites with like neighbours, and to about 0.03 electron. In our tests such counts followed large changes of a gradient, but not always those of about 10%.", "At Ca and Fe, a coarser mesh of k-points may change the gradient by up to a quarter, or by 0.04 × 10²¹ V/m² where it is small.", "The gradients are those of the magnetic state, whose order, uneven filling of the orbitals or slight distortion can give a site a gradient or an asymmetry that the structure's symmetry forbids. Where it makes a site's atoms differ, the largest is given. Vzz runs from −2.28 to −2.16 at Ca. An NQR line leaves out the hyperfine field of that order, which would split it.", "The remaining notes are on the crystal's structure and ground state.", "The electrons with a U may settle in several states, and this is the lowest that a search found in this cell.", "The crystal comes out as a metal with its U, which suits insulators: a U favours moments, and an order of charges or orbitals that would open a gap can be missed."]}, "run_times": {"this_property": ["r²SCAN+U single point with electric field gradients, 2 runs (40 atoms, spin-polarised): 4.2 min (120 k-points) and 6.9 min (240 k-points) on 16 vCPUs (AMD EPYC).", "r²SCAN+U single point (40 atoms, 224 k-points, spin-polarised): 8.6 min on 16 vCPUs (AMD EPYC).", "Together these used 5.2 vCPU-hours."]}}